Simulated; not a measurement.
{"material": "amorphous Sn₄₃Ga₃₇Al₁₃Zn₇ oxide", "nominal_atomic_percent": {"Al": 4.85, "Ga": 13.81, "O": 62.69, "Sn": 16.04, "Zn": 2.61}, "how_its_cells_were_made": "The learned potential PET-MAD-S 1.6 cooled 6 melts of about 100 atoms (starting temperature 3300 to 3600 K) at 72 to 80 K/ps, with its pressure corrected to DFT's, to 45% of their starting temperature, and then to 300 K in a few ps. VASP, in r²SCAN+rVV10 without spin, then relaxed each glass's atoms and volume at 0 K. Springs kept the hot anions from pairing. So fast a quench leaves more disorder than a real glass has, and the composition may really crystallise or unmix.", "cell": "Number 1 of 6. One cell's values scatter about the glass's.", "atoms_in_the_cell": {"Al": 5, "Ga": 13, "O": 62, "Sn": 16, "Zn": 3}, "structure": {"method": "A learned potential's quench, last relaxed in r²SCAN+rVV10 by our DFT code.", "cubic_cell_side_angstrom": 10.665, "positions_angstrom": {"Al": [[0.15, 9.6, 8.48], [0.96, 6.12, 3.73], [1.01, 9.4, 3.84], [7.5, 5.69, 5.42], [6.68, 8.92, 4.93]], "Ga": [[4.41, 8.48, 6.4], [2.96, 10.21, 8.78], [2.6, 9.64, 1.15], [5.23, 2.17, 2.45], [2.75, 4.32, 2.33], [7.95, 2.6, 0.42], [4.0, 6.33, 8.41], [0.11, 3.39, 1.97], [8.44, 5.3, 2.71], [2.25, 0.44, 5.98], [10.33, 5.05, 6.88], [7.75, 2.54, 4.75], [2.17, 1.38, 3.03]], "O": [[1.76, 8.93, 8.49], [10.18, 9.69, 10.07], [1.56, 8.13, 1.08], [2.86, 0.26, 10.51], [4.45, 2.41, 9.98], [6.41, 9.42, 0.09], [7.15, 6.27, 3.72], [2.47, 6.21, 2.67], [7.83, 9.77, 8.24], [10.08, 6.37, 2.78], [2.33, 10.2, 2.91], [4.04, 8.7, 0.57], [9.37, 1.83, 9.96], [0.8, 5.61, 5.45], [10.34, 8.46, 7.18], [5.15, 6.97, 2.19], [1.1, 4.12, 3.44], [1.59, 3.33, 8.98], [5.3, 6.36, 10.17], [2.79, 9.37, 6.15], [5.85, 5.0, 5.69], [1.19, 7.82, 4.52], [4.48, 4.54, 8.55], [4.87, 7.94, 8.09], [8.81, 5.97, 6.6], [7.67, 6.17, 1.18], [7.02, 9.22, 3.27], [7.86, 7.15, 8.95], [10.26, 6.47, 10.57], [6.93, 7.42, 5.99], [5.94, 2.36, 4.2], [4.77, 10.5, 8.67], [8.13, 0.9, 1.25], [6.27, 3.16, 1.31], [4.04, 4.5, 3.89], [10.33, 9.41, 2.74], [0.52, 1.63, 2.26], [2.65, 1.78, 4.8], [8.33, 4.25, 4.51], [6.83, 1.12, 9.58], [3.3, 6.75, 6.64], [2.66, 6.37, 9.77], [5.75, 9.95, 6.11], [7.32, 4.03, 9.85], [2.43, 1.06, 7.73], [7.85, 1.59, 6.48], [10.41, 0.52, 7.65], [8.51, 8.63, 0.9], [3.94, 4.82, 1.02], [5.09, 2.13, 7.05], [8.41, 9.38, 5.59], [9.03, 1.37, 4.17], [4.92, 8.04, 4.67], [3.38, 2.53, 2.3], [3.01, 3.73, 6.5], [9.02, 3.81, 1.62], [1.26, 4.29, 0.87], [0.8, 6.09, 7.92], [5.08, 0.48, 1.85], [9.85, 4.44, 8.98], [10.54, 3.19, 6.61], [0.63, 10.6, 5.12]], "Sn": [[6.38, 0.56, 7.56], [8.39, 7.99, 7.19], [8.29, 10.36, 10.27], [9.43, 0.36, 5.85], [5.07, 6.2, 4.03], [3.45, 2.79, 8.26], [10.47, 2.46, 8.49], [5.06, 0.47, 10.58], [8.48, 5.65, 10.05], [1.47, 7.5, 6.56], [1.03, 5.22, 9.76], [6.76, 8.1, 1.74], [3.54, 6.83, 0.9], [4.67, 3.36, 5.47], [10.29, 7.93, 1.34], [5.36, 4.27, 10.42]], "Zn": [[1.46, 3.58, 5.33], [6.12, 8.02, 9.46], [9.51, 0.48, 2.49]]}}, "density": {"method": "The volume that VASP's r²SCAN+rVV10 gave after the learned potential's quench.", "known_error": "It was 4% from the measured density (root mean square) in 45 oxide glasses and dense films.", "g_per_cm3": 5.65}, "thermal_conductivity": {"method": "Calculated by the harmonic theory of Allen and Feldman, in r²SCAN+rVV10 without spin, by our plane-wave PAW DFT code. That relaxed the cell's atoms again at its volume, to 0.003 eV/Å, and found its force constants by perturbation theory, at 500 eV and Γ. They were interpolated to 4×4×4 wavevectors, with the long-ranged forces of the Born charges. A mode's diffusivity sums its couplings to the others by the heat flux, and we gave that sum's delta function a Gaussian's standard deviation of 1.2 meV, which is four spacings of the lower half of the modes. The modes have Bose–Einstein statistics, and the structure is frozen at every temperature. Anharmonicity, the long free paths of sound waves, any electrons' heat and a film's interfaces are left out.", "known_error": "It usually reads low, and it failed its check on films. For about 55 bulk oxide glasses at room temperature, it gave a median 0.8 of the measured value, and 0.65 to 1.1 for eight in ten. About a quarter of those were measured as diffusivities, which we multiplied by our own heat capacities. For 19 oxide and nitride films the median was 0.8 too, but that range was 0.5 to 1.6, and it predicted the changes between one laboratory's films no better than assuming none. In–Zn and In–Ga–Zn oxides read 0.45 to 0.75, and no oxide of Hf or Zr could be checked. Other temperatures are nearly unchecked, and the cold values can be much lower still, as Si₃N₄'s was at 100 K.", "at_300_k_w_per_m_k": 0.779, "along_x_y_and_z_at_300_k_w_per_m_k": [0.774, 0.794, 0.768], "by_temperature_w_per_m_k": {"100 K": 0.422, "150 K": 0.563, "200 K": 0.66, "250 K": 0.729, "300 K": 0.779, "400 K": 0.841, "500 K": 0.875, "600 K": 0.896}}, "dielectric_response": {"method": "Perturbation theory in r²SCAN+rVV10 by our DFT code, on a shifted 2×2×2 mesh, with the ions' part from the harmonic modes at Γ. One soft mode can dominate that part in a cell.", "known_error": "These weren't themselves checked against measurements. In 356 oxide cells both constants were a median 2% above those of a method in VASP, whose static constant erred by about 25% against measured oxides. That one was 1.6 to 1.8 times too high for five of nine films with much La or Zr, and only 0.4 to 0.6 of the four highest measured constants, those of Nb₂O₅, SrTa₂O₆, LaLuO₃ and a bismuth borate.", "electronic_dielectric_constant": 3.83, "static_dielectric_constant": 12.5, "mean_born_charges_e": {"Al": 2.85, "Ga": 2.96, "O": -2.0, "Sn": 4.04, "Zn": 2.21}}, "run_times": ["r²SCAN+rVV10 relaxation, perturbation theory with a field and Allen–Feldman sums in our DFT code (99 atoms): 550 s on 16 vCPUs (AMD EPYC)."]}